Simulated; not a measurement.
{"material": "amorphous SiO₂/largely crystalline HfO₂ with an oxide layer of 75% Ge and 25% Zr", "family": "dipole layers between amorphous silica and largely crystalline hafnia", "design": {"dopant": "Zr", "codopant": "Ge", "share": 75}, "added_cations_1e14_per_cm2": {"Ge": 5.44, "Zr": 1.81}, "method": "Learned potentials made this structure. NEP89 quenched the two films, and PET-MAD relaxed them, and then, with every mass set to 25 u, melted the middle of the stack at 5000 K, held it at 3200 K for 4.5 ps, cooled it to 1400 K in 9 ps and then to 100 K, and relaxed it. r²SCAN at 500 eV (PAW, Γ point, dipole correction) then relaxed it for up to 12 steps, towards 0.12 eV/Å. Atoms tagged 0 stayed where the potentials put them, and those tagged 2 moved as one body. The undoped stacks' and crystalline oxides' values were calculated beforehand in the DFT code, with the same PAW files. A threshold shift is the vacuum step of a blank, which is the same stack with a layer of HfO₂, less this stack's.", "check_against_measurements": "This method missed its check: for six elements, differences between mean shifts were 0.32 V off, where 0.25 was allowed and predicting no change gives 0.44. That supports a large change's direction, and not its size. The other quantities are unchecked. No measured shift was compared for Ge. No measured shift was compared for Zr.", "limits": "There is no silicon channel, gate metal or fixed charge, and the layer was put at the interface by hand. The potentials have no explicit long-range electrostatics. PET-MAD's energies favour large dipoles more than r²SCAN's do, so it probably exaggerates differences between layers. The slab's free faces can set its gap. The melt's height is fixed by an assumed volume for each oxide, which the added thickness mostly repeats.", "note": "This is one small glass. Its step scatters from glass to glass by 0.6 to 1.2 V, depending on the layer, so only the mean of many is a prediction. A state's shares are as the DFT code divides it among the atoms, and another division would give other shares.", "zero_of_the_shifts": "The blank only adds HfO₂ to HfO₂, which should shift nothing, yet its vacuum step lies 0.26 ± 0.05 V from that of the stack with no layer, for an unknown cause. So the zero of these shifts is unsure by about that much, and those from the blank were mostly more negative than the measured ones. This layer's mean shift is negative from the blank and positive from the stack with no layer, so the calculation doesn't show which way it moves a threshold.", "threshold_shift_of_all_cells_V": {"mean": -0.076, "standard_error": 0.07, "cells": 124, "mean_from_the_stack_with_no_layer": 0.179}, "r2SCAN": {"vacuum_step_hafnia_less_silica_eV": -1.912, "slab_gap_eV": 4.115, "highest_filled_state_shares": {"O": 0.97, "Si": 0.03, "Hf": 0.0, "Zr": 0.0, "Ge": 0.0}, "lowest_empty_state_shares": {"O": 0.43, "Si": 0.01, "Hf": 0.44, "Zr": 0.02, "Ge": 0.1}, "threshold_shift_V": 0.058, "largest_force_left_eV_per_angstrom": 0.111, "dopants": {"Ge": {"effective_coordination_number": 4.23, "oxygen_bond_angstrom": 1.777, "share_of_its_oxygens_on_Si": 0.26, "share_of_its_oxygens_on_Hf": 0.57}, "Zr": {"effective_coordination_number": 5.83, "oxygen_bond_angstrom": 2.107, "share_of_its_oxygens_on_Si": 0.18, "share_of_its_oxygens_on_Hf": 0.73}}, "Si_O_Si_bridges": 42, "oxygens_on_one_Si": 12, "O_O_bonds": 0}, "structure_from_the_learned_potentials": {"cell_angstrom": [10.5, 10.5, 29.0], "elements": "O O O O O O O O O O Si O O Si O Si O Si Si Si O O Si O Si Si O O O O O O O O O Si Si Si Si O O O O Si Si Si Si O O O O O O Si O Si Si Si O Si Si O O O Si O O O O O O O Hf O O Hf O O O Hf Hf O Hf O Hf Hf Hf Hf O Hf O O Hf O O O Hf Hf Hf O O O O O O O O O O O O Hf Hf O Hf Hf O O O Hf O O Hf O O O O O Hf O O O O O O Hf O O Hf O O O O Hf O O Zr Ge O O O O O O O O O O Ge Ge Ge Zr O O O Ge O Ge", "tags": "000000101001100110010111001110000001011111110011010100101011101010111111111211222211112211212122112222211112221211221211111121212122122122112222111111111111111111111111", "positions_angstrom": [[5.554, 1.892, 6.202], [6.562, 4.452, 5.694], [10.26, 9.547, 7.64], [0.335, 1.472, 8.759], [4.855, 10.169, 7.567], [3.696, 0.195, 5.226], [0.429, 7.116, 10.166], [0.95, 10.071, 5.313], [0.9, 8.386, 12.354], [6.982, 8.707, 7.668], [5.445, 3.518, 6.497], [5.312, 8.563, 15.41], [4.858, 0.894, 11.278], [2.313, 3.588, 6.13], [0.058, 5.784, 7.905], [3.223, 7.356, 9.122], [3.189, 8.12, 14.016], [0.138, 5.9, 6.291], [1.889, 1.726, 8.362], [4.395, 9.196, 14.183], [4.656, 7.613, 8.472], [1.966, 7.727, 8.108], [1.266, 8.393, 10.8], [8.09, 3.878, 9.607], [2.177, 0.62, 5.686], [10.296, 10.442, 8.968], [7.018, 3.976, 12.052], [0.735, 2.598, 11.954], [8.635, 2.136, 11.43], [8.821, 9.131, 5.609], [3.919, 3.954, 6.039], [5.776, 3.847, 8.087], [0.394, 7.495, 5.941], [2.238, 0.575, 7.295], [6.264, 9.827, 5.427], [5.776, 10.073, 11.471], [7.304, 8.705, 6.054], [3.386, 1.531, 11.112], [1.13, 6.488, 8.856], [9.421, 6.594, 14.375], [8.897, 0.054, 9.779], [6.2, 5.544, 10.178], [2.888, 8.171, 10.509], [3.404, 4.15, 12.738], [7.601, 5.665, 6.137], [6.919, 4.729, 8.891], [8.724, 0.551, 11.323], [3.718, 0.099, 14.599], [7.612, 5.646, 7.759], [2.596, 5.817, 9.317], [9.173, 5.46, 5.69], [10.064, 0.249, 12.225], [2.057, 3.175, 7.678], [10.387, 9.056, 6.097], [0.831, 9.721, 9.995], [5.102, 0.3, 6.083], [6.173, 5.342, 11.833], [5.566, 8.991, 8.433], [3.482, 3.084, 11.526], [0.895, 1.124, 12.608], [8.362, 3.672, 11.195], [7.103, 7.134, 5.6], [4.671, 5.182, 12.475], [1.957, 2.213, 5.264], [7.844, 6.989, 13.99], [1.336, 4.87, 5.78], [5.784, 9.34, 10.007], [7.064, 6.471, 12.642], [2.322, 0.633, 11.988], [1.947, 5.008, 12.668], [2.911, 1.533, 9.576], [7.322, 10.443, 11.838], [2.98, 1.772, 15.36], [6.695, 1.227, 17.964], [8.339, 6.786, 19.978], [1.343, 7.217, 22.241], [4.922, 7.268, 20.218], [9.904, 1.554, 17.925], [8.342, 5.852, 23.717], [10.093, 4.552, 23.346], [4.845, 1.968, 22.244], [4.845, 5.849, 23.713], [10.32, 5.794, 19.635], [9.557, 3.98, 19.274], [0.851, 3.124, 18.397], [8.408, 8.142, 18.182], [6.591, 9.801, 23.343], [6.596, 4.556, 23.344], [8.27, 1.675, 20.038], [6.29, 0.275, 19.681], [6.591, 8.329, 21.951], [1.535, 6.321, 15.472], [1.342, 1.967, 22.245], [1.349, 7.118, 20.145], [1.342, 8.657, 23.766], [8.341, 0.599, 23.721], [3.142, 8.043, 19.559], [9.876, 0.38, 19.605], [10.091, 9.803, 23.344], [3.094, 3.078, 21.96], [10.093, 3.079, 21.958], [8.34, 8.658, 23.763], [4.846, 3.409, 23.771], [7.967, 9.05, 16.559], [8.079, 9.618, 19.546], [5.166, 4.424, 20.233], [3.42, 6.026, 18.662], [4.839, 0.599, 23.716], [10.093, 8.328, 21.954], [3.093, 8.33, 21.954], [4.22, 6.088, 16.183], [8.342, 7.217, 22.239], [3.28, 4.457, 19.921], [9.201, 0.481, 14.95], [4.842, 7.217, 22.239], [3.094, 4.552, 23.346], [1.083, 1.62, 19.977], [1.344, 5.848, 23.714], [1.276, 5.123, 17.552], [6.364, 5.847, 19.615], [9.657, 6.608, 17.68], [4.687, 2.166, 16.322], [1.311, 7.929, 14.208], [0.845, 9.17, 15.641], [8.344, 3.41, 23.771], [10.298, 9.322, 18.232], [10.09, 5.8, 21.759], [4.853, 1.628, 20.175], [8.343, 1.966, 22.246], [4.566, 9.756, 19.246], [1.342, 3.406, 23.774], [3.085, 0.551, 21.76], [9.657, 3.804, 16.861], [3.093, 5.802, 21.76], [10.088, 0.55, 21.761], [3.074, 0.811, 19.399], [4.842, 8.657, 23.767], [6.59, 0.551, 21.76], [8.14, 2.948, 18.206], [1.948, 9.654, 19.665], [1.34, 0.598, 23.718], [6.594, 5.801, 21.756], [6.596, 3.079, 21.957], [3.091, 9.804, 23.344], [10.311, 3.922, 14.37], [9.577, 4.656, 11.704], [10.195, 5.501, 15.995], [0.413, 4.127, 12.704], [6.451, 0.369, 14.998], [2.914, 2.859, 18.746], [1.082, 1.341, 14.211], [7.016, 6.383, 15.282], [1.388, 2.549, 16.436], [5.191, 9.249, 12.747], [3.362, 3.295, 14.112], [7.754, 2.575, 16.125], [2.391, 0.341, 17.399], [2.422, 7.985, 17.562], [6.295, 1.599, 16.233], [5.693, 7.063, 16.229], [1.338, 9.43, 17.306], [10.043, 2.148, 15.561], [6.445, 7.219, 17.865], [1.27, 4.409, 20.086], [7.0, 4.486, 18.34], [2.643, 6.212, 17.006], [7.878, 8.607, 13.844], [7.896, 9.868, 15.036]]}, "structure_after_r2SCAN": {"cell_angstrom": [10.5, 10.5, 29.0], "elements": "O O O O O O O O O O Si O O Si O Si O Si Si Si O O Si O Si Si O O O O O O O O O Si Si Si Si O O O O Si Si Si Si O O O O O O Si O Si Si Si O Si Si O O O Si O O O O O O O Hf O O Hf O O O Hf Hf O Hf O Hf Hf Hf Hf O Hf O O Hf O O O Hf Hf Hf O O O O O O O O O O O O Hf Hf O Hf Hf O O O Hf O O Hf O O O O O Hf O O O O O O Hf O O Hf O O O O Hf O O Zr Ge O O O O O O O O O O Ge Ge Ge Zr O O O Ge O Ge", "tags": "000000101001100110010111001110000001011111110011010100101011101010111111111211222211112211212122112222211112221211221211111121212122122122112222111111111111111111111111", "positions_angstrom": [[5.554, 1.892, 6.202], [6.562, 4.452, 5.694], [10.26, 9.547, 7.64], [0.335, 1.472, 8.759], [4.855, 10.169, 7.567], [3.696, 0.195, 5.226], [0.433, 7.123, 10.149], [0.95, 10.071, 5.313], [0.892, 8.457, 12.302], [6.982, 8.707, 7.668], [5.445, 3.518, 6.497], [5.343, 8.584, 15.292], [4.944, 0.934, 11.221], [2.313, 3.588, 6.13], [0.058, 5.784, 7.905], [3.224, 7.348, 9.108], [3.208, 8.129, 13.907], [0.138, 5.9, 6.291], [1.889, 1.726, 8.362], [4.412, 9.201, 14.067], [4.656, 7.613, 8.472], [1.97, 7.722, 8.095], [1.276, 8.403, 10.759], [8.067, 3.831, 9.576], [2.177, 0.62, 5.686], [10.296, 10.442, 8.968], [7.033, 3.999, 12.025], [0.816, 2.609, 11.786], [8.658, 2.158, 11.459], [8.821, 9.131, 5.609], [3.919, 3.954, 6.039], [5.776, 3.847, 8.087], [0.394, 7.495, 5.941], [2.238, 0.575, 7.295], [6.264, 9.827, 5.427], [5.828, 10.096, 11.426], [7.304, 8.705, 6.054], [3.473, 1.564, 11.042], [1.136, 6.483, 8.844], [9.517, 6.626, 14.196], [8.888, 0.073, 9.75], [6.207, 5.559, 10.138], [2.895, 8.17, 10.49], [3.441, 4.201, 12.624], [7.601, 5.665, 6.137], [6.919, 4.729, 8.891], [8.752, 0.577, 11.29], [3.765, 0.117, 14.463], [7.612, 5.646, 7.759], [2.598, 5.811, 9.307], [9.173, 5.46, 5.69], [10.13, 0.279, 12.118], [2.057, 3.175, 7.678], [10.387, 9.056, 6.097], [0.859, 9.733, 9.958], [5.102, 0.3, 6.083], [6.2, 5.369, 11.778], [5.566, 8.991, 8.433], [3.589, 3.123, 11.432], [0.967, 1.144, 12.468], [8.367, 3.678, 11.158], [7.103, 7.134, 5.6], [4.705, 5.245, 12.425], [1.957, 2.213, 5.264], [7.938, 7.012, 13.824], [1.336, 4.87, 5.78], [5.828, 9.345, 9.986], [7.136, 6.504, 12.498], [2.413, 0.656, 11.91], [1.986, 5.04, 12.484], [2.964, 1.538, 9.525], [7.363, 10.464, 11.824], [3.024, 1.789, 15.208], [6.769, 1.233, 17.698], [8.424, 6.771, 19.725], [1.423, 7.194, 21.965], [5.014, 7.247, 19.952], [9.962, 1.536, 17.678], [8.423, 5.829, 23.441], [10.174, 4.53, 23.07], [4.926, 1.945, 21.968], [4.926, 5.826, 23.437], [10.415, 5.784, 19.355], [9.631, 3.976, 19.034], [0.914, 3.108, 18.179], [8.476, 8.138, 17.936], [6.672, 9.778, 23.067], [6.676, 4.533, 23.068], [8.325, 1.673, 19.778], [6.367, 0.264, 19.403], [6.672, 8.306, 21.675], [1.615, 6.277, 15.257], [1.422, 1.944, 21.97], [1.443, 7.116, 19.876], [1.422, 8.634, 23.49], [8.421, 0.576, 23.445], [3.257, 7.994, 19.275], [9.904, 0.368, 19.341], [10.171, 9.78, 23.068], [3.174, 3.055, 21.684], [10.174, 3.056, 21.682], [8.42, 8.635, 23.487], [4.927, 3.386, 23.495], [7.978, 9.094, 16.365], [8.13, 9.609, 19.316], [5.247, 4.42, 19.984], [3.514, 5.998, 18.404], [4.92, 0.576, 23.44], [10.174, 8.305, 21.678], [3.173, 8.307, 21.678], [4.31, 6.028, 15.937], [8.423, 7.194, 21.963], [3.368, 4.435, 19.67], [9.256, 0.476, 14.746], [4.922, 7.194, 21.964], [3.174, 4.53, 23.07], [1.172, 1.574, 19.718], [1.424, 5.825, 23.438], [1.318, 5.142, 17.366], [6.453, 5.833, 19.352], [9.713, 6.608, 17.426], [4.761, 2.231, 16.104], [1.329, 7.96, 14.117], [0.914, 9.193, 15.556], [8.424, 3.387, 23.495], [10.332, 9.302, 18.028], [10.171, 5.777, 21.483], [4.94, 1.632, 19.9], [8.424, 1.943, 21.97], [4.649, 9.745, 18.999], [1.423, 3.383, 23.498], [3.166, 0.528, 21.484], [9.713, 3.798, 16.658], [3.173, 5.779, 21.484], [10.169, 0.527, 21.485], [3.172, 0.83, 19.118], [4.923, 8.634, 23.491], [6.67, 0.528, 21.484], [8.202, 2.955, 17.951], [2.028, 9.62, 19.209], [1.42, 0.575, 23.442], [6.675, 5.778, 21.48], [6.676, 3.056, 21.681], [3.172, 9.781, 23.068], [10.366, 3.924, 14.181], [9.601, 4.67, 11.585], [10.269, 5.473, 15.78], [0.474, 4.137, 12.523], [6.492, 0.399, 14.753], [2.996, 2.846, 18.494], [1.137, 1.362, 14.069], [7.106, 6.403, 15.107], [1.434, 2.595, 16.242], [5.225, 9.234, 12.654], [3.347, 3.354, 13.992], [7.822, 2.6, 15.872], [2.506, 0.398, 17.132], [2.559, 7.958, 17.292], [6.352, 1.636, 15.974], [5.748, 7.049, 16.016], [1.464, 9.442, 17.218], [10.09, 2.137, 15.367], [6.504, 7.21, 17.643], [1.355, 4.394, 19.856], [7.066, 4.484, 18.07], [2.727, 6.183, 16.752], [7.96, 8.62, 13.67], [7.931, 9.896, 14.833]]}, "run_times": ["melt and quench of 2 cells with the learned potential PET-MAD, 64 runs (168 atoms): 2,061 to 5,232 s each on 4 vCPUs (AMD EPYC, Intel Xeon).", "r²SCAN relaxation, 128 runs (168 atoms): 105 to 713 s each on 16 vCPUs (AMD EPYC, Intel Xeon).", "HSE06 single point, 3 runs (168 atoms): 410 to 518 s each on 16 vCPUs (AMD EPYC)."]}